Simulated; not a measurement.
{"formula": "Ag2HgI4", "space_group": "I-4", "property": "surface energy and band edges", "of": {"face": "(1 0 3)", "terminations": ["I, with Hg at 0.47 Å beneath it as cut", "I, with Ag at 0.47 Å beneath it as cut"]}, "method": {"name": "r²SCAN+rVV10 on a slab", "program": "dft"}, "notes": ["The cut breaks 4.1 Ag–I (2.82 to 2.83 Å) and 1.4 Hg–I (2.82 Å) bonds per nm², for the two new faces together.", "The slab's two sides differ, so its energy and stress are their means, and any pair of numbers is in the order of the terminations.", "The slab is bare and stoichiometric. A learned potential (PET-OMat) chose its cut.", "The values leave out spin–orbit coupling.", "The remaining notes are on the crystal's structure and ground state.", "r²SCAN+rVV10 puts Cu's and Ag's filled d levels too high, so such a compound's gap is typically 1 to 2 eV too narrow, and can close.", "With spin–orbit coupling a gap in r²SCAN+rVV10 is usually too narrow, so it needn't be nearer the real one than the gap without."], "caution": "Some of these results are doubtful; see the notes after them.", "values": {"mean_surface_energy_J_per_m2": null, "ionisation_energy_eV": null, "electron_affinity_eV": null}, "structure": {"cell": {"a": 6.344, "c": 12.636}, "sites": [["Ag", "2a", 0, 0, 0], ["Ag", "2c", 0, 0.5, 0.25], ["Hg", "2b", 0, 0, 0.5], ["I", "8g", 0.23, 0.2703, 0.635]], "relaxed_in": "r²SCAN+rVV10", "starting_structure": "a measured one from the Crystallography Open Database", "slab": {"atoms": 42, "thickness_A": 21.1, "surface_cell": {"a": 6.34, "b": 11.86, "gamma": 105.5}}}, "ground_state": {"method": "r²SCAN+rVV10", "program": "dft", "energy_above_hull_meV_per_atom": 5, "magnetic_order": "none"}, "notes_on_the_results": {"notes": ["As cut, the slab has an electric field inside, from a polar cut or from charge that passes between its sides, and it wasn't relaxed. Another termination of this face needn't have one. Such a field tilts a slab's levels, and makes its energy depend on its thickness. So its figures are unreliable, and none is given as a value."], "on_the_method": {"known_error": "None applies, since it gives no value."}}, "run_times": {"this_property": ["The learned potential PET-OMat, first guess at the structure, which DFT may not use (7 atoms): 14 s on 4 vCPUs (AMD EPYC).", "The learned potential PET-OMat, screening and relaxations of candidate slabs, 5 runs (at most 128 atoms): from 40 s (1 face) to 5.6 min (14 faces) on 16 vCPUs, summing to 9.3 min.", "r²SCAN+rVV10 relaxation in a fixed cell, 8 runs (cell with vacuum): from 30 s (28 atoms, 4 k-points, 9 steps) to 2.8 min (70 atoms, 4 k-points, 9 steps) on 16 vCPUs, summing to 12 min.", "r²SCAN+rVV10 single point, 23 runs: from 13 s (28 atoms, 9 k-points, cell with vacuum) to 6.6 min (84 atoms, 27 k-points, cell with vacuum) on 16 vCPUs, summing to 31 min.", "r²SCAN+rVV10 single point, 7 runs: from 14 s (7 atoms, 60 k-points) to 43 s (14 atoms, 36 k-points) on 4 vCPUs, summing to 3.0 min.", "r²SCAN+rVV10 single point with band energies, 4 runs (cell with vacuum): from 77 s (42 atoms, 9 k-points, bands at 20 k-points) to 4.6 min (56 atoms, 8 k-points, bands at 17 k-points) on 16 vCPUs, summing to 13 min.", "r²SCAN+rVV10 single point with band energies, 2 runs (7 atoms, bands at 1 k-point): 7 s (32 k-points) and 8 s (4×4×4 k-mesh) on 4 vCPUs (Intel Xeon).", "HSE06 single point with band energies (7 atoms, 4×4×4 k-mesh, bands at 2 k-points): 48 s on 16 vCPUs (AMD EPYC).", "HSE06 single point, 3 runs (cell with vacuum): from 64 s (35 atoms, 2 k-points) to 2.1 min (28 atoms, 4 k-points) on 16 vCPUs, summing to 4.8 min.", "Together these used 19 vCPU-hours.", "These runs were for 8 cuts of its faces together."]}}